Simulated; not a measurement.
{"formula": "CdP4", "space_group": "P2_1/c", "property": "band gap", "method": {"name": "HSE06, without phonons or spin–orbit coupling, but for the values that name the coupling", "program": "dft", "known_error": "In our tests on 150 semiconductors to which it gave 1 to 4 eV, HSE06 missed the measured gap by 0.3 eV on average, and was up to about 1 eV too narrow in ionic ones."}, "notes": ["HSE06's band edges were sought on its k-mesh, at points where the ground state's bands lie at or near their edges, and where its own levels pointed to a narrower gap. So a place that symmetry doesn't fix is usually taken from those bands, and is only rough.", "Coordinates of k are in the reciprocal axes of the conventional cell."], "values": {"band_gap_eV": 1.03, "gap_type": "indirect", "valence_top_at": "Γ", "conduction_bottom_at": "near k = (0.11, 0, −0.21)", "least_direct_gap_eV": 1.2, "least_direct_gap_at": "near k = (0.05, 0, −0.02)", "band_gap_with_spin_orbit_eV": 1.02}, "measured": ["The measured band gap is 0.908 eV, a direct gap, at an unstated temperature, taken here to be of the form with space group P2_1/c (quoted by Yeshchenko et al., arXiv:cond-mat/0509540, 2005).", "A measured gap includes the effects of vibrations and of spin–orbit coupling, which usually narrow it, and an optical one is lower again by the exciton's binding. Where the gap is indirect, a value that isn't said to be direct or indirect may be the lowest direct gap.", "Measured: band gap 0.91 eV.", "Measured: band gap 1.0 eV (monoclinic).", "Measured: optical gap 1.0 eV (monoclinic, polycrystal, 300 K, optical absorption edge)."], "structure": {"cell": {"a": 5.289, "b": 5.176, "c": 7.66, "beta": 99.41}, "sites": [["Cd", "2a", 0, 0, 0], ["P", "4e", 0.2623, 0.2104, 0.7519], ["P", "4e", 0.3995, 0.602, 0.1003]], "relaxed_in": "r²SCAN", "starting_structure": "a measured one from the Crystallography Open Database"}, "ground_state": {"method": "r²SCAN", "program": "dft", "energy_above_hull_meV_per_atom": 0, "band_gap_eV": 0.62, "magnetic_order": "none"}, "notes_on_the_results": {"notes": ["At their nearest, the two edges' k-points lie 0.20 Å⁻¹ apart.", "The gap with spin–orbit coupling is HSE06's, less the 0.01 eV that the coupling takes from the gap in r²SCAN on this structure."]}, "run_times": {"this_property": ["HSE06 single point with band energies (10 atoms, 72 k-points, bands at 6 k-points): 18 s on 16 vCPUs (AMD EPYC).", "r²SCAN+SOC single point with band energies (10 atoms, 72 k-points, with a search for the band edges over many further k-points): 10 s on 16 vCPUs (AMD EPYC).", "Together these used 7.5 vCPU-minutes.", "Of these, the runs added for a study of the band edges with spin–orbit coupling (methods run: r²SCAN+SOC) used 2.7 vCPU-minutes.", "A calculation may also rest on runs that weren't added for it."]}}